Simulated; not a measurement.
{"series": "Co(acac)* → Co(CH3C(O)CHC(CH2)O)* + H* (acac is acetylacetonate, C5H7O2), on the clean faces of conductors", "what_changes": "the face", "about": "These values are gathered from the members' own records, and the series may have further members that aren't given here. A pair of members is compared in the methods that have both. The methods disagree on it if two put it in opposite orders, each by more than any stated margin, and it's otherwise too close to tell if one is within that margin. Signs are counted likewise. A percentage is null where the mean size is within the margin. Agreement between methods doesn't show that they're right.", "quantities": [{"quantity": "the reaction's energy, in eV", "methods_and_checks": ["Plane-wave PAW DFT. rev-vdW-DF2 made the structures and vibrations, from starts that learned potentials proposed, and r²SCAN+rVV10, optB88-vdW and RPBE are single points on those structures. optB88-vdW is close kin to rev-vdW-DF2, so their agreement shows little, and RPBE has no dispersion, so it binds large fragments too weakly. A star marks what is adsorbed. Each fragment is alone in its cell on a clean face, where a film that grows is crowded and rough. Energies are electronic, with no zero-point energy unless they say so. Against 9 binding energies of H, O and small molecules on Ru, Rh and Ir, derived from measurements, the mean absolute error was 0.33 eV (29% of the mean size) in rev-vdW-DF2, 0.49 (43%) in r²SCAN+rVV10, 0.33 (29%) in optB88-vdW and 0.29 (25%) in RPBE. In rev-vdW-DF2, all of them were too strong. RPBE's error is mostly that of NH₃ and two alkanes, which it binds too weakly or not at all. In rev-vdW-DF2, 7 differences between them of over 0.2 eV (0.61 on average) were 25% off, and 100% had the right sign. So rev-vdW-DF2 missed our pass mark (0.2 eV and 25%, with differences under 50% off and 85% right in sign). Trends between faces are barely tested. No measured case had a halogen, a precursor or a large ligand, or was on Mo or a compound. In all 26 whole reactions that were checked against tabulated enthalpies (of metal halides, carbonyls and RuO₄), all four methods put the way from the gaseous precursor to the film too far uphill, by a mean 1.6 to 1.9 eV a molecule (47% to 57% of the mean size). Their spread doesn't show this error, and how it's shared among the steps is unknown."], "members": [{"member": "Co(0001)", "rev-vdW-DF2": -0.4, "r²SCAN+rVV10": -0.47, "optB88-vdW": -0.26, "RPBE": -0.11}, {"member": "CoAl(110)", "note": "Co(acac)* has a moment, but r²SCAN+rVV10 would make the whole slab a magnet. So that method ran without spin, and its energy includes rev-vdW-DF2's change with spin, of -0.55 eV. Co(acac)* had the program's warning on its electronic state: lower energy magnetic state. Co(CH3C(O)CHC(CH2)O)* has a moment, but r²SCAN+rVV10 would make the whole slab a magnet. So that method ran without spin, and its energy includes rev-vdW-DF2's change with spin, of -0.45 eV.", "rev-vdW-DF2": -0.31, "optB88-vdW": -0.26, "RPBE": -0.51}, {"member": "CoSi(100)", "note": "Co(acac)* has a moment, but r²SCAN+rVV10 would make the whole slab a magnet. So that method ran without spin, and its energy includes rev-vdW-DF2's change with spin, of -0.03 eV. Co(CH3C(O)CHC(CH2)O)* has a moment, but r²SCAN+rVV10 would make the whole slab a magnet. So that method ran without spin, and its energy includes rev-vdW-DF2's change with spin, of -0.02 eV.", "rev-vdW-DF2": 0.19, "r²SCAN+rVV10": 0.05, "optB88-vdW": 0.21, "RPBE": 0.17}, {"member": "CoSi₂(111)", "rev-vdW-DF2": -0.14, "r²SCAN+rVV10": -0.54, "optB88-vdW": -0.14, "RPBE": -0.09}]}, {"quantity": "the barrier, as the rise from the reactants to the highest of them, the top and the products, in eV", "methods_and_checks": ["Plane-wave PAW DFT. rev-vdW-DF2 made the structures and vibrations, from starts that learned potentials proposed, and r²SCAN+rVV10, optB88-vdW and RPBE are single points on those structures. optB88-vdW is close kin to rev-vdW-DF2, so their agreement shows little, and RPBE has no dispersion, so it binds large fragments too weakly. A star marks what is adsorbed. Each fragment is alone in its cell on a clean face, where a film that grows is crowded and rough. Energies are electronic, with no zero-point energy unless they say so. Against 15 barriers of small molecules on Ru, Rh, Ir and NiAl, derived from measurements (three are those of functionals that match molecular beams, one of them RPBE), the mean absolute error was 0.41 eV (46% of the mean size) in rev-vdW-DF2, 0.50 (55%) in r²SCAN+rVV10, 0.35 (39%) in optB88-vdW and 0.16 (18%) in RPBE. On average rev-vdW-DF2 put the 7 from the gas 0.56 eV (77%) too low, the 5 splittings on the surface 0.29 eV (31%) too low and the 3 recombinations 0.28 eV (22%) too high. In rev-vdW-DF2, 29 differences between them of over 0.2 eV (0.87 on average) were 58% off, and 86% had the right sign. So rev-vdW-DF2 missed our pass mark (0.2 eV and 25%, with differences under 50% off and 85% right in sign). RPBE met it. Trends between faces are barely tested. No measured case had a halogen, a precursor or a large ligand, or was on Mo or a silicide. In all 26 whole reactions that were checked against tabulated enthalpies (of metal halides, carbonyls and RuO₄), all four methods put the way from the gaseous precursor to the film too far uphill, by a mean 1.6 to 1.9 eV a molecule (47% to 57% of the mean size). Their spread doesn't show this error, and how it's shared among the steps is unknown."], "members": [{"member": "Co(0001)", "rev-vdW-DF2": 0.44, "r²SCAN+rVV10": 0.38, "optB88-vdW": 0.45, "RPBE": 0.32}, {"member": "CoAl(110)", "note": "Co(acac)* has a moment, but r²SCAN+rVV10 would make the whole slab a magnet. So that method ran without spin, and its energy includes rev-vdW-DF2's change with spin, of -0.55 eV. Co(acac)* had the program's warning on its electronic state: lower energy magnetic state. Co(CH3C(O)CHC(CH2)O)* has a moment, but r²SCAN+rVV10 would make the whole slab a magnet. So that method ran without spin, and its energy includes rev-vdW-DF2's change with spin, of -0.45 eV. The top has a moment, but r²SCAN+rVV10 would make the whole slab a magnet. So that method ran without spin, and its energy includes rev-vdW-DF2's change with spin, of -0.54 eV. The top had the program's warning on its electronic state: unconfirmed state.", "rev-vdW-DF2": 0.85, "r²SCAN+rVV10": 0.86, "optB88-vdW": 0.84, "RPBE": 0.45}, {"member": "CoSi(100)", "note": "Co(acac)* has a moment, but r²SCAN+rVV10 would make the whole slab a magnet. So that method ran without spin, and its energy includes rev-vdW-DF2's change with spin, of -0.03 eV. Co(CH3C(O)CHC(CH2)O)* has a moment, but r²SCAN+rVV10 would make the whole slab a magnet. So that method ran without spin, and its energy includes rev-vdW-DF2's change with spin, of -0.02 eV. The top has a moment, but r²SCAN+rVV10 would make the whole slab a magnet. So that method ran without spin, and its energy includes rev-vdW-DF2's change with spin, of -0.13 eV.", "rev-vdW-DF2": 0.84, "optB88-vdW": 0.94, "RPBE": 0.91}, {"member": "CoSi₂(111)", "rev-vdW-DF2": 1.09, "r²SCAN+rVV10": 1.05, "optB88-vdW": 1.09, "RPBE": 1.28}]}]}